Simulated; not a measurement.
{"formula": "Y2Rh5Zn2Sn", "space_group": "P4/mbm", "property": "relaxed structure and formation energy", "method": {"name": "r²SCAN", "program": "dft", "known_error": "On alloys and other crystals with few anions or none in our tests, it missed measured formation enthalpies by 0.05 eV per atom and volumes by 1.5% on average. Its competing phases and elements may have used any of our builds. Put on one zero, their energies agreed within 0.13 meV per atom in nine of ten, but about one magnetic run in fifty ended in another state."}, "notes": ["A learned potential took the relaxation's first steps, and DFT finished it. No distortion of lower symmetry was looked for, except any that an order of spins or orbitals brings, so the crystal may be unstable against one.", "The values with spin–orbit coupling rest on a further run, with no atom moved. All the others leave it out.", "The hull is built from a list of measured and predicted phases of these elements, in the same method. Most of those were relaxed by a learned potential and then loosely by DFT, which in a few left the potential's cell as it was.", "In our tests the cohesive energies of 22 transition metals missed by 0.4 eV per atom on average, and a compound carries its elements' errors in proportion.", "The states at the Fermi level are averaged over about 0.1 eV.", "A label such as Rh1 counts that element's sites, in the structure's order.", "Our list of phases has no other structure of this formula, so none was compared.", "r²SCAN puts grey tin, the reference for Sn, about 0.1 eV per atom too far below white tin, the metal (against the real difference in Mehl et al., arXiv:2010.07168). So a metal's formation energy can be about 0.1 eV too high for each Sn atom, as our fit to measured intermetallics also finds, with a wide scatter. That changes its energy above the hull only where elemental Sn is a competing phase."], "structure": {"cell": {"a": 9.634, "c": 3.621}, "sites": [["Y", "4g", 0.174, 0.674, 0], ["Rh", "2c", 0, 0.5, 0.5], ["Rh", "8j", 0.0682, 0.2059, 0.5], ["Zn", "4g", 0.3765, 0.8765, 0], ["Sn", "2a", 0, 0, 0]], "relaxed_in": "r²SCAN", "before_relaxation": {"source": "a calculated one from the Alexandria database", "space_group": "P4/mbm", "cell": {"a": 9.72, "c": 3.659}, "sites": [["Y", "4g", 0.1738, 0.6738, 0], ["Rh", "2c", 0, 0.5, 0.5], ["Rh", "8j", 0.0679, 0.2054, 0.5], ["Zn", "4g", 0.3762, 0.8762, 0], ["Sn", "2a", 0, 0, 0]]}}, "values": {"formation_energy_eV_per_atom": -0.702, "energy_above_hull_meV_per_atom": 0, "cohesive_energy_eV_per_atom": 4.87, "band_gap_eV": 0.0, "states_at_fermi_level_per_eV_per_atom": 0.51, "unenhanced_sommerfeld_coefficient_mJ_per_K2_per_mol_of_atoms": 1.2, "density_g_per_cm3": 9.31, "volume_Å3_per_atom": 16.81, "magnetic_order": "none", "formation_energy_with_spin_orbit_eV_per_atom": -0.699, "band_gap_with_spin_orbit_eV": 0.0, "states_at_fermi_level_with_spin_orbit_per_eV_per_atom": 0.52, "dimensions_of_bonding": 3, "is_polar": false, "nearest_neighbours_Å": {"Rh–Zn": 2.47, "Y–Zn": 2.76, "Rh–Sn": 2.77}, "neighbours": {"Y": "3 Zn (1 at 2.76 and 2 at 2.91 Å), 10 Rh (2 at 2.98, 4 at 3.09 and 4 at 3.17 Å), 2 Sn at 3.56 Å and 2 Y at 3.62 Å", "Rh1": "4 Zn at 2.47 Å, 4 Rh at 2.91 Å and 4 Y at 2.98 Å", "Rh2": "2 Zn at 2.50 Å (93° apart), 2 Sn at 2.77 Å, 4 Rh (1 at 2.91, 2 at 2.96 and 1 at 3.08 Å) and 4 Y (2 at 3.09 and 2 at 3.17 Å)", "Zn": "6 Rh (2 at 2.47 and 4 at 2.50 Å) and 3 Y (1 at 2.76 and 2 at 2.91 Å)", "Sn": "8 Rh at 2.77 Å [cube]"}, "shortest_distances_of_other_pairs_Å": {"Zn–Zn": 3.37, "Sn–Sn": 3.62, "Zn–Sn": 3.82}, "lowest_mixture_of_other_formulas": [{"formula": "Rh4Zn3Sn", "space_group": "P4/mmm", "share_of_atoms": 0.4, "formation_energy_eV_per_atom": -0.525, "structure_is_from": "OQMD"}, {"formula": "Y2Rh3Zn", "space_group": "R-3m", "share_of_atoms": 0.3, "formation_energy_eV_per_atom": -0.77, "structure_is_by_analogy": true}, {"formula": "YRh2", "space_group": "Fd-3m", "share_of_atoms": 0.15, "formation_energy_eV_per_atom": -0.774, "structure_is_from": "the Materials Project"}, {"formula": "YRhSn", "space_group": "P-62m", "share_of_atoms": 0.15, "formation_energy_eV_per_atom": -0.951, "structure_is_from": "the Materials Project"}], "energy_above_that_mixture_meV_per_atom": -2}, "notes_on_the_results": {"notes": ["The formation energy is relative to hcp Y (ferromagnetic in r²SCAN, unlike the real metal; the moments lower that metal by about 40 meV per Y atom), fcc Rh, hcp Zn and grey Sn.", "The relaxed crystal is itself among the listed phases, one from Alexandria.", "No lower state came from starting with parallel spins."]}, "run_times": {"relaxation_and_ground_state": ["The learned potential PET-MAD, first guess at the structure, which DFT may not use (20 atoms): 11 s on 4 vCPUs (AMD EPYC).", "r²SCAN single point, 4 runs (20 atoms): from 24 s (90 k-points, light settings) to 51 s (90 k-points, spin-polarised, light settings) on 4 vCPUs (Intel Xeon), summing to 2.7 min.", "r²SCAN single point (20 atoms, 252 k-points): 19 s on 16 vCPUs (Intel Xeon).", "r²SCAN relaxation (20 atoms, 108 k-points, 5 steps): 16 s on 16 vCPUs (Intel Xeon).", "r²SCAN single point with band energies (20 atoms, 126 k-points, bands at 96 k-points): 26 s on 16 vCPUs (Intel Xeon).", "r²SCAN single point with density of states (20 atoms, 72 k-points, 576-point k-mesh for the density of states): 22 s on 16 vCPUs (Intel Xeon).", "r²SCAN+SOC single point with density of states (20 atoms, 72 k-points, 576-point k-mesh for the density of states): 1.9 min on 16 vCPUs (Intel Xeon).", "Together these used 63 vCPU-minutes."]}}